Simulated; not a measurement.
{"formula": "NbVRhPt", "space_group": "Pmmm", "property": "magnetocrystalline anisotropy and orbital moments", "method": {"name": "r²SCAN with spin–orbit coupling, in the projected form, by second variation, summed by tetrahedra", "program": "dft", "known_error": "On 20 ferromagnetic metals in our tests, given their measured structures and orders, it had the measured easy direction for 16 and the anisotropy constant within a factor of two for 10, but another order can reverse its sign. r²SCAN has no unique form for spins that can tilt. On 60 random magnets with small cells, in the DFT code but with smearing, older PAW data and coarser k-meshes, the spin–orbit part in its multicollinear form, which we trust less, differed from the projected form's by a median of 21%, and had the other sign for 6. In the projected form, second variation came within 10% of self-consistent runs for 56 of the 58 of those that had both."}, "notes": ["With so heavy an element, second variation can be a third off a self-consistent result.", "The anisotropy is for 0 K, and includes the dipolar energy. We haven't tested the orbital moments against measurements.", "The remaining notes are on the crystal's structure and ground state.", "r²SCAN can give a metal moments that are too large, or that the real one lacks, and can choose the wrong order."], "structure": {"cell": {"a": 3.875, "b": 3.893, "c": 3.962}, "sites": [["Nb", "1a", 0, 0, 0], ["V", "1d", 0.5, 0, 0.5], ["Rh", "1f", 0.5, 0.5, 0], ["Pt", "1g", 0, 0.5, 0.5]], "relaxed_in": "r²SCAN", "starting_structure": "a calculated one from the Alexandria database"}, "values": {"anisotropy_constant_MJ_per_m3": 0.22, "anisotropy_energy_meV_per_magnetic_atom": 0.082, "easy_axis": "a", "hard_axis": "b", "direction_is_clear_of_the_k_point_error": true, "orbital_moments_μB": {"spins along a": {"V": 0.003, "Pt": 0.004}, "spins along c": {"V": -0.007, "Pt": -0.004}}}, "ground_state": {"method": "r²SCAN", "program": "dft", "energy_above_hull_meV_per_atom": 21, "magnetic_order": "antiferromagnetic"}, "notes_on_the_results": {"notes": ["In the calculated order, spins are parallel out to 3.88 Å, and opposed in half of the V–V pairs at 3.89 Å and in all at 3.96 Å. The real crystal's pattern can be another.", "Spin–orbit coupling is added to the collinear state by second variation. In r²SCAN the spin moments within atomic spheres are V ±1.32; Pt ±0.03 and 0.00 μB.", "The easiest direction is a. Spins along c cost 0.082 meV per magnetic atom more, and along b, the hardest, 0.148. The barrier between the first two is K = 0.220 MJ/m³, to within about 0.035 from the k-points and how they are summed.", "In meV per magnetic atom, the energy along c less that along a is made of +0.069 from spin–orbit coupling in second variation with smearing, +0.002 from removing the smearing and +0.011 from the dipolar fields between the atoms (without a sample's shape). Half the change in each element's spin–orbit energy is Nb −0.059, V +0.002, Rh +0.029, Pt +0.093. That splits what two elements cause together equally between them, and would add up to the first part if second order were exact.", "Orbital moments are means over a site's atoms, projected on orthogonalised (Löwdin) atomic orbitals, in second variation, and positive where parallel to the atom's spin.", "The dipolar part is summed over the spin density of the run without spin–orbit coupling. It leaves out each atom's field on itself, taking an atom to be all the points that lie nearest to it.", "In its projected form, r²SCAN sees the spin density only along the direction that is being tested, so a tilt of the spins away from that direction has no exchange field.", "The finest k-mesh has 4,050 points. The directions' energies are summed on it by tetrahedra, which have no smearing but converge more slowly with the k-mesh. The density, the spin and orbital moments and the elements' shares have a Gaussian smearing of 0.1 eV. The PAW data and the cutoff, of 627 eV, are the defaults of the DFT code."]}, "run_times": {"this_property": ["r²SCAN single point (16 atoms, 150 k-points, spin-polarised): 74 s on 8 vCPUs (Intel Xeon).", "NumPy and SciPy, dipolar sum over the spin density: 13 s on 8 vCPUs (Intel Xeon).", "r²SCAN single point with force-theorem magnetic anisotropy, continued from the converged state, 2 runs (16 atoms, 150 k-points, spin-polarised): 8.1 min (1,200-point k-mesh for the non-self-consistent bands) and 17 min (4,050-point k-mesh for the non-self-consistent bands) on 8 vCPUs (Intel Xeon).", "Together these used 3.6 vCPU-hours."]}}